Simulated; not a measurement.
{"material": "amorphous HfSiO₄ on monolayer MoS₂", "family": "amorphous insulators on monolayer channels", "design": {"channel": "MoS2", "host": "Hf", "guest": "Si", "share": 0.5, "nitrogen": 0}, "what": "one periodic stack of amorphous HfSiO₄ and monolayer MoS₂, with two interfaces", "formula": "Hf20Mo12H8O84S24Si20", "method": "A stack is periodic, with one perfect trigonal prismatic sheet of 12 formula units between the two faces of a film of the insulator. The film was melted and quenched alone by the learned potential PET-MAD, with every mass set to 25 u, and four hydrogens on each face, which extra anions balance (two H₂O in an oxide). Restraints kept it within 21 Å, the anions apart, and each hydrogen on an anion near its face. That potential, with D3's dispersion, laid the sheet on the film and set the stack's height. Then r²SCAN+rVV10 relaxed its atoms for up to about eight steps at Γ, and r²SCAN at one other k-point lined up the sheet and the film's middle by the potentials at their atoms. The insulator's edges are medians over 6 cells of the glass alone, which PET-MAD quenched and r²SCAN relaxed. They are from PBE0 with 1/ε∞ of exact exchange, in one snapshot of PET-MAD's zero-point and 300 K vibrations. The sheet is cut from the 2H crystal, as r²SCAN+rVV10 relaxes that. Its edges are the free sheet's in HSE06, each moved as spin–orbit coupling moves r²SCAN's. The code is our DFT code, but for the crystal, the spin–orbit shifts and the glass's ε∞, which are VASP's.", "check_against_measurements": {"summary": "This method failed its check, against 20 barriers for holes by photoemission on MoS₂ and WS₂ of one or more layers. A change of insulator was 1.31 eV off (root mean square), where 0.5 was allowed and predicting no change gives 1.28. The values were 1.0 eV off, and the worst, one each of TiO₂ and ZnO, 2.5 eV. Three changes of channel on silica were 0.95 eV off, against 0.57. Six conduction edges by internal photoemission were from 0.4 eV too low to 1.4 eV too high. These figures are from before hydrogen was tethered to the anions in the melt. The channel's gap, which the barrier for electrons subtracts, is unchecked, as are the density, the permittivity and the bonds.", "properties": {}}, "caveats": ["The barriers rest on the dipoles of the film's faces, which the potential and the assumed amount of hydrogen set, and the standard errors leave that out. The potential feels no long-range field, and nothing keeps a film unpolarised. So a stack's barriers are for the film's middle, between faces whose own can differ by 2 eV. An insulator that is grown on a sheet may meet it quite differently, and its screening of the sheet's gap isn't included.", "A stack has a gap if r²SCAN gives it over 0.3 eV at its one k-point. The others are averaged in, and the mean is unsound if they are the majority.", "By our own rule, a cell is partly crystallised if its cations' strongest Bragg peak is over half a perfect crystal's. Glassy ones have 0.15 to 0.4 of it, and some lie between.", "The hybrid's gaps of these glasses can miss those of real films by about 2 eV either way. Silica's is 9.9 eV against a measured 8.9 (Afanas'ev and Stesmans, 2000).", "The quick quench leaves defects in some films, such as molecules of water, or silicon with under four anions."], "against_photoemission": "This very pair wasn't compared. In the check's SiO₂ on monolayer MoS₂, the insulator's conduction edge over the channel's valence edge is 1.41 eV above one group's measured value. In the check's SiO₂ on multilayer MoS₂, the insulator's conduction edge over the channel's valence edge is 0.97 eV above one group's measured value. In the check's Hf₀.₆₄Al₀.₃₆O₁.₈₂ on multilayer MoS₂, the barrier for holes is 0.34 eV below one group's measured value. In the check's HfO₂ on multilayer MoS₂, the barrier for holes is 0.19 eV above the median of 2 series of measurements (whose values span 0.2 eV). This design may miss by another amount.", "this_stack": {"electron_barrier_ev": 2.684, "hole_barrier_ev": 2.788, "r2scan_gap_at_one_k_point_ev": 2.139}, "mean_of_all_stacks": {"electron_barrier_ev": 2.387, "hole_barrier_ev": 3.086, "percent_with_a_gap": 100.0}, "partly_crystallised": false, "strongest_bragg_peak_of_the_cations": 0.247, "closest_pair_across_without_hydrogen": {"atoms": "S–O", "angstrom": 3.09}, "hydrogens_on_no_anion": 0, "oxygens_with_two_or_more_hydrogens": 0, "silicons_with_under_four_anions": 0, "quench_ps": 14.4, "structure_from_learned_potential": {"lattice_angstrom": [[11.0, 0.0, 0.0], [-5.5, 9.526, 0.0], [0.0, 0.0, 27.363]], "sites_fractional": [["Mo", 0.1432, 0.6655, 0.0528], ["S", 0.8118, 0.3344, 0.9962], ["S", 0.812, 0.3335, 0.1098], ["Mo", 0.3114, 0.002, 0.053], ["S", 0.977, 0.6675, 0.9968], ["S", 0.978, 0.6672, 0.11], ["Mo", 0.1451, 0.168, 0.0531], ["S", 0.8103, 0.8333, 0.9968], ["S", 0.8112, 0.8352, 0.1103], ["Mo", 0.3119, 0.5008, 0.0532], ["S", 0.9788, 0.1674, 0.9959], ["S", 0.9783, 0.1681, 0.1097], ["Mo", 0.4789, 0.8336, 0.0531], ["S", 0.1455, 0.5004, 0.9961], ["S", 0.1446, 0.5006, 0.1098], ["Mo", 0.4786, 0.3344, 0.0535], ["S", 0.1447, 0.0013, 0.9964], ["S", 0.1451, 0.0019, 0.1102], ["Mo", 0.6443, 0.6668, 0.0537], ["S", 0.3124, 0.3344, 0.9965], ["S", 0.3115, 0.3343, 0.1102], ["Mo", 0.8116, 0.0011, 0.053], ["S", 0.4789, 0.6667, 0.9965], ["S", 0.4776, 0.6674, 0.1103], ["Mo", 0.6455, 0.1672, 0.053], ["S", 0.3108, 0.8342, 0.9968], ["S", 0.3093, 0.8337, 0.1085], ["Mo", 0.8109, 0.5001, 0.0534], ["S", 0.4789, 0.1682, 0.9964], ["S", 0.479, 0.1672, 0.11], ["Mo", 0.9777, 0.8344, 0.0534], ["S", 0.6448, 0.5008, 0.9968], ["S", 0.6449, 0.5006, 0.1104], ["Mo", 0.9786, 0.3341, 0.0527], ["S", 0.6452, 0.0007, 0.9961], ["S", 0.6457, 0.0013, 0.1097], ["Hf", 0.1725, 0.1481, 0.3342], ["O", 0.662, 0.0778, 0.7288], ["O", 0.5084, 0.9528, 0.5064], ["Si", 0.5436, 0.1034, 0.7566], ["O", 0.7615, 0.8796, 0.7239], ["Si", 0.1149, 0.6065, 0.5723], ["O", 0.347, 0.177, 0.2739], ["O", 0.6033, 0.1875, 0.6367], ["O", 0.047, 0.9501, 0.7983], ["O", 0.8575, 0.7215, 0.5867], ["Si", 0.1163, 0.0957, 0.6368], ["O", 0.8646, 0.042, 0.4741], ["O", 0.9556, 0.2798, 0.6611], ["Hf", 0.517, 0.5568, 0.304], ["Si", 0.107, 0.8326, 0.5015], ["Si", 0.8987, 0.8711, 0.5627], ["O", 0.4239, 0.7953, 0.8929], ["O", 0.4989, 0.0173, 0.8068], ["O", 0.5922, 0.267, 0.7587], ["O", 0.4425, 0.9937, 0.2757], ["O", 0.9532, 0.7052, 0.3449], ["O", 0.4859, 0.466, 0.2392], ["O", 0.9496, 0.6005, 0.8821], ["O", 0.9544, 0.4598, 0.3943], ["O", 0.5334, 0.687, 0.4886], ["O", 0.8684, 0.1783, 0.3001], ["O", 0.4374, 0.7786, 0.6833], ["O", 0.6598, 0.9617, 0.2592], ["Si", 0.4033, 0.0897, 0.3077], ["O", 0.7797, 0.9495, 0.3713], ["O", 0.8996, 0.4993, 0.4893], ["O", 0.6621, 0.5392, 0.7511], ["Si", 0.9286, 0.9142, 0.8422], ["O", 0.5067, 0.7221, 0.7928], ["Hf", 0.9989, 0.242, 0.8234], ["O", 0.4034, 0.6106, 0.3604], ["Si", 0.306, 0.3038, 0.7852], ["O", 0.7965, 0.1646, 0.5481], ["Si", 0.888, 0.4919, 0.8357], ["O", 0.4709, 0.8717, 0.6005], ["O", 0.4481, 0.8494, 0.1986], ["Hf", 0.5373, 0.9815, 0.6633], ["O", 0.0888, 0.7757, 0.447], ["O", 0.2513, 0.0018, 0.3351], ["O", 0.4802, 0.1509, 0.4602], ["O", 0.7201, 0.432, 0.8314], ["O", 0.2909, 0.5239, 0.6496], ["O", 0.9058, 0.0493, 0.8478], ["Hf", 0.872, 0.9164, 0.4245], ["Si", 0.373, 0.7012, 0.6308], ["O", 0.4625, 0.3792, 0.8089], ["Hf", 0.8526, 0.0759, 0.7033], ["O", 0.3205, 0.3664, 0.3221], ["O", 0.9559, 0.5821, 0.7866], ["O", 0.5168, 0.183, 0.3484], ["Si", 0.3053, 0.6649, 0.3321], ["O", 0.9829, 0.8851, 0.8935], ["O", 0.3027, 0.2283, 0.4004], ["O", 0.0537, 0.9758, 0.3908], ["O", 0.2206, 0.6898, 0.6159], ["Hf", 0.3607, 0.4303, 0.5986], ["O", 0.7194, 0.405, 0.4169], ["Hf", 0.8156, 0.2604, 0.6092], ["O", 0.4944, 0.4674, 0.4333], ["O", 0.4639, 0.1447, 0.5554], ["Si", 0.1065, 0.6599, 0.7588], ["Hf", 0.1425, 0.3959, 0.6978], ["O", 0.9835, 0.8748, 0.5106], ["O", 0.1957, 0.292, 0.8276], ["O", 0.963, 0.4787, 0.5895], ["O", 0.6649, 0.5442, 0.5109], ["O", 0.2833, 0.382, 0.7392], ["O", 0.2179, 0.4681, 0.4481], ["O", 0.8505, 0.4089, 0.305], ["Si", 0.4945, 0.8883, 0.2553], ["Si", 0.853, 0.4022, 0.4426], ["O", 0.1896, 0.2645, 0.6299], ["O", 0.1959, 0.5597, 0.5346], ["O", 0.0681, 0.7093, 0.5434], ["O", 0.1172, 0.5422, 0.7263], ["O", 0.0107, 0.0376, 0.2924], ["O", 0.7583, 0.8783, 0.5536], ["O", 0.0328, 0.0586, 0.6895], ["Si", 0.1897, 0.4292, 0.5043], ["O", 0.6091, 0.4713, 0.341], ["O", 0.9775, 0.2299, 0.753], ["O", 0.0908, 0.2673, 0.3697], ["O", 0.46, 0.6517, 0.5901], ["O", 0.3009, 0.3947, 0.5312], ["Hf", 0.4178, 0.8152, 0.8237], ["Hf", 0.8036, 0.9479, 0.301], ["O", 0.165, 0.5248, 0.3136], ["Si", 0.6118, 0.4059, 0.7869], ["Hf", 0.503, 0.2806, 0.4081], ["O", 0.2288, 0.045, 0.6491], ["O", 0.0384, 0.2918, 0.5114], ["O", 0.7885, 0.7776, 0.824], ["Hf", 0.3009, 0.413, 0.3948], ["O", 0.2632, 0.7639, 0.3614], ["O", 0.7092, 0.3668, 0.5772], ["O", 0.2762, 0.1502, 0.7668], ["Hf", 0.805, 0.5112, 0.3501], ["Si", 0.5491, 0.2597, 0.5958], ["O", 0.6903, 0.7381, 0.2943], ["O", 0.4093, 0.7388, 0.2851], ["O", 0.011, 0.0098, 0.5928], ["Hf", 0.1254, 0.8301, 0.3775], ["Si", 0.8784, 0.1819, 0.4967], ["O", 0.7447, 0.7117, 0.4343], ["Hf", 0.826, 0.5556, 0.5464], ["Hf", 0.992, 0.3632, 0.3366], ["Hf", 0.6689, 0.7192, 0.7671], ["O", 0.8205, 0.2461, 0.455], ["Si", 0.4346, 0.0474, 0.507], ["Hf", 0.2048, 0.9936, 0.7191], ["O", 0.9262, 0.3674, 0.843], ["O", 0.2268, 0.7201, 0.8005], ["O", 0.482, 0.3515, 0.6132], ["Hf", 0.5631, 0.8249, 0.5405], ["Si", 0.6084, 0.6033, 0.4667], ["O", 0.7381, 0.0506, 0.642], ["O", 0.4121, 0.0249, 0.716], ["O", 0.2641, 0.9544, 0.5098], ["O", 0.1209, 0.791, 0.7271], ["H", 0.5471, 0.5052, 0.2115], ["H", 0.7932, 0.1839, 0.2841], ["H", 0.3528, 0.7766, 0.1934], ["H", 0.4042, 0.2713, 0.2603], ["H", 0.9457, 0.5589, 0.9134], ["H", 0.1359, 0.0338, 0.8061], ["H", 0.9772, 0.7941, 0.8946], ["H", 0.3863, 0.8049, 0.9234]]}, "structure_after_r2scan": {"lattice_angstrom": [[11.0, 0.0, 0.0], [-5.5, 9.526, 0.0], [0.0, 0.0, 27.363]], "sites_fractional": [["Mo", 0.1261, 0.6912, 0.05], ["S", 0.7938, 0.3591, 0.9927], ["S", 0.7935, 0.358, 0.1069], ["Mo", 0.2935, 0.0266, 0.05], ["S", 0.9598, 0.6924, 0.9934], ["S", 0.9602, 0.6923, 0.1072], ["Mo", 0.1272, 0.1924, 0.0499], ["S", 0.7939, 0.8586, 0.9928], ["S", 0.7941, 0.8597, 0.1071], ["Mo", 0.2941, 0.5254, 0.0498], ["S", 0.9607, 0.1923, 0.9926], ["S", 0.9601, 0.1922, 0.1068], ["Mo", 0.4611, 0.8584, 0.05], ["S", 0.1271, 0.5255, 0.9926], ["S", 0.1271, 0.5251, 0.1069], ["Mo", 0.4604, 0.3588, 0.05], ["S", 0.1272, 0.0263, 0.9929], ["S", 0.1272, 0.0263, 0.1073], ["Mo", 0.6275, 0.6921, 0.0502], ["S", 0.2941, 0.3588, 0.9928], ["S", 0.2938, 0.359, 0.1071], ["Mo", 0.7936, 0.0255, 0.0496], ["S", 0.4617, 0.6914, 0.9931], ["S", 0.4606, 0.6914, 0.107], ["Mo", 0.6269, 0.1917, 0.0496], ["S", 0.293, 0.8589, 0.9935], ["S", 0.2929, 0.8586, 0.1063], ["Mo", 0.7935, 0.5252, 0.0502], ["S", 0.4601, 0.1924, 0.9928], ["S", 0.4608, 0.1922, 0.1071], ["Mo", 0.9608, 0.8596, 0.0501], ["S", 0.6273, 0.5255, 0.993], ["S", 0.6269, 0.5251, 0.1073], ["Mo", 0.9604, 0.3588, 0.0498], ["S", 0.6267, 0.0248, 0.9925], ["S", 0.6275, 0.0256, 0.1067], ["Hf", 0.1751, 0.1425, 0.3353], ["O", 0.6677, 0.0729, 0.73], ["O", 0.5145, 0.9465, 0.5075], ["Si", 0.5477, 0.097, 0.7574], ["O", 0.7645, 0.8726, 0.7255], ["Si", 0.1209, 0.5973, 0.5742], ["O", 0.3468, 0.1718, 0.2753], ["O", 0.6006, 0.1717, 0.6361], ["O", 0.055, 0.9394, 0.7954], ["O", 0.8629, 0.7141, 0.5896], ["Si", 0.1219, 0.0888, 0.6384], ["O", 0.8664, 0.0326, 0.4759], ["O", 0.9601, 0.2715, 0.6631], ["Hf", 0.5236, 0.5492, 0.3049], ["Si", 0.1144, 0.8261, 0.5047], ["Si", 0.9035, 0.8628, 0.5651], ["O", 0.4053, 0.7917, 0.8946], ["O", 0.507, 0.015, 0.8085], ["O", 0.5963, 0.2609, 0.7582], ["O", 0.4446, 0.991, 0.2754], ["O", 0.9601, 0.6979, 0.3489], ["O", 0.4951, 0.453, 0.2411], ["O", 0.9603, 0.5953, 0.8806], ["O", 0.9559, 0.4478, 0.3966], ["O", 0.5405, 0.6801, 0.49], ["O", 0.8739, 0.1715, 0.3013], ["O", 0.4468, 0.7677, 0.6844], ["O", 0.6616, 0.9544, 0.2607], ["Si", 0.4055, 0.0853, 0.3083], ["O", 0.7844, 0.9409, 0.3729], ["O", 0.9026, 0.4908, 0.4911], ["O", 0.6624, 0.5311, 0.7511], ["Si", 0.9365, 0.9013, 0.8398], ["O", 0.5142, 0.7196, 0.7982], ["Hf", 0.0044, 0.232, 0.8248], ["O", 0.4135, 0.6093, 0.3608], ["Si", 0.3121, 0.2952, 0.7866], ["O", 0.8019, 0.1574, 0.5503], ["Si", 0.8956, 0.4843, 0.8348], ["O", 0.4762, 0.863, 0.6018], ["O", 0.4548, 0.8543, 0.1979], ["Hf", 0.5413, 0.9712, 0.665], ["O", 0.1023, 0.7735, 0.4499], ["O", 0.2553, 0.9963, 0.3367], ["O", 0.4719, 0.1307, 0.4572], ["O", 0.7279, 0.4258, 0.8307], ["O", 0.2974, 0.5153, 0.6504], ["O", 0.9141, 0.0365, 0.8464], ["Hf", 0.8769, 0.9087, 0.4261], ["Si", 0.3801, 0.6921, 0.6317], ["O", 0.4682, 0.3706, 0.8107], ["Hf", 0.8568, 0.0688, 0.705], ["O", 0.3252, 0.3634, 0.323], ["O", 0.9629, 0.5728, 0.7853], ["O", 0.5211, 0.1798, 0.3482], ["Si", 0.3135, 0.6628, 0.3334], ["O", 0.9951, 0.872, 0.89], ["O", 0.3067, 0.2247, 0.4005], ["O", 0.0598, 0.9701, 0.3934], ["O", 0.2274, 0.6815, 0.6175], ["Hf", 0.3648, 0.4218, 0.5988], ["O", 0.7205, 0.3954, 0.4193], ["Hf", 0.8198, 0.2524, 0.6115], ["O", 0.499, 0.4605, 0.4349], ["O", 0.4827, 0.1528, 0.5514], ["Si", 0.1116, 0.6532, 0.7563], ["Hf", 0.1493, 0.3861, 0.6984], ["O", 0.9885, 0.8654, 0.5132], ["O", 0.2009, 0.2839, 0.8286], ["O", 0.9704, 0.4681, 0.5912], ["O", 0.6711, 0.5365, 0.5128], ["O", 0.29, 0.3739, 0.7404], ["O", 0.2244, 0.465, 0.4489], ["O", 0.8565, 0.4053, 0.3066], ["Si", 0.4968, 0.8855, 0.2553], ["Si", 0.8539, 0.392, 0.4447], ["O", 0.1937, 0.2577, 0.6315], ["O", 0.2027, 0.5522, 0.5362], ["O", 0.0723, 0.6995, 0.5456], ["O", 0.1258, 0.5348, 0.7256], ["O", 0.0128, 0.027, 0.2941], ["O", 0.763, 0.8701, 0.5557], ["O", 0.039, 0.0521, 0.6913], ["Si", 0.194, 0.4219, 0.5048], ["O", 0.614, 0.4656, 0.3434], ["O", 0.9853, 0.2212, 0.7546], ["O", 0.0954, 0.2624, 0.3705], ["O", 0.466, 0.643, 0.5907], ["O", 0.3034, 0.3842, 0.5317], ["Hf", 0.4195, 0.8125, 0.825], ["Hf", 0.8064, 0.9408, 0.3025], ["O", 0.1716, 0.5204, 0.3169], ["Si", 0.6167, 0.3992, 0.7871], ["Hf", 0.505, 0.2729, 0.4086], ["O", 0.2347, 0.0385, 0.6505], ["O", 0.0417, 0.2852, 0.5112], ["O", 0.7958, 0.7655, 0.8219], ["Hf", 0.3069, 0.4102, 0.3952], ["O", 0.2718, 0.7611, 0.3635], ["O", 0.7185, 0.3668, 0.5834], ["O", 0.2827, 0.1417, 0.7683], ["Hf", 0.81, 0.5045, 0.3525], ["Si", 0.5549, 0.2538, 0.5965], ["O", 0.6958, 0.7309, 0.295], ["O", 0.4097, 0.7363, 0.2849], ["O", 0.0154, 0.0029, 0.5947], ["Hf", 0.1336, 0.8263, 0.3801], ["Si", 0.8809, 0.1733, 0.4983], ["O", 0.7515, 0.7033, 0.436], ["Hf", 0.8328, 0.5496, 0.5487], ["Hf", 0.9962, 0.3577, 0.3377], ["Hf", 0.668, 0.7105, 0.7675], ["O", 0.8178, 0.2349, 0.4576], ["Si", 0.4393, 0.0402, 0.5069], ["Hf", 0.2051, 0.9836, 0.7203], ["O", 0.9332, 0.36, 0.8429], ["O", 0.2351, 0.7234, 0.7968], ["O", 0.4829, 0.3407, 0.6145], ["Hf", 0.5687, 0.8177, 0.5414], ["Si", 0.6145, 0.5951, 0.4683], ["O", 0.7425, 0.0425, 0.6439], ["O", 0.415, 0.0139, 0.7178], ["O", 0.2701, 0.9473, 0.5163], ["O", 0.1198, 0.7794, 0.7233], ["H", 0.5541, 0.4857, 0.2126], ["H", 0.8005, 0.1766, 0.2836], ["H", 0.358, 0.8198, 0.1897], ["H", 0.4038, 0.2668, 0.2617], ["H", 0.9625, 0.5563, 0.9118], ["H", 0.1428, 0.0242, 0.8042], ["H", 0.9873, 0.7796, 0.8906], ["H", 0.3594, 0.8131, 0.9204]]}, "definitions": "The barrier for holes is the channel's valence edge less the insulator's, and that for electrons is the insulator's conduction edge less the channel's. By our own rule, the glass's valence edge passes over one filled level for every 20 anions, which in oxides usually puts it 0.2 to 0.7 eV under the highest, and with nitrogen can put it further. Its conduction edge passes over up to as many empty levels that are spread over fewer than ten atoms.", "run_times": ["r²SCAN and HSE06 on the channel in our DFT code, 2 runs (3 to 12 atoms): 8 to 30 s each on 16 vCPUs (AMD EPYC, Intel Xeon).", "melt, quench and vibrations of the glass with PET-MAD, 6 runs (108 atoms): 848 to 2,033 s each on 4 vCPUs (AMD EPYC, Intel Xeon).", "r²SCAN relaxation of the glass in our DFT code, 6 runs (108 atoms): 125 to 521 s each on 16 vCPUs (AMD EPYC, Intel Xeon).", "levels of the glass in our DFT code, once with HSE06 and twice with dielectric-dependent PBE0, 6 runs (108 atoms): 339 to 556 s each on 16 vCPUs (AMD EPYC).", "melt and quench of the film with PET-MAD, 16 runs (132 atoms): 2,265 to 6,632 s each on 4 vCPUs (AMD EPYC).", "relaxation of the sheet on the film with PET-MAD and D3, 16 runs (168 atoms): 445 to 713 s each on 4 vCPUs (AMD EPYC).", "r²SCAN+rVV10 relaxation of the stack in our DFT code, 16 runs (168 atoms): 83 to 135 s each on 16 vCPUs (AMD EPYC, Intel Xeon)."]}